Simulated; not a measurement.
{"formula": "NaTaO3", "space_group": "Pnma", "property": "dielectric response", "method": {"name": "r²SCAN perturbation theory, at 0 K", "program": "dft"}, "notes": ["The indices and the reflectance, at normal incidence, hold well below the gap and above the vibrations, and the polarisability is by Clausius and Mossotti's relation. A single permittivity is a mean over directions, and the single index and the reflectance follow from the mean electronic permittivity. The principal indices are listed lowest first, and the birefringence is their spread.", "Tensors have x along a and y in the plane of a and b, and a Born tensor is that of the atom at its site's listed position, with a row for each direction of the field. An element's sites are numbered in the structure's order.", "The listed frequencies are harmonic, at Γ and transverse, with each degenerate set given once. Stability away from Γ wasn't calculated.", "The values leave out spin–orbit coupling.", "The remaining notes are on the crystal's structure and ground state.", "In a wide-gap oxide of Ti, V, Nb, Ta, Mo or W, the gap in r²SCAN is typically 0 to 15% below the measured edge of absorption, by our tests.", "With spin–orbit coupling a gap in r²SCAN is usually too narrow, so it needn't be nearer the real one than the gap without."], "structure": {"cell": {"a": 5.522, "b": 7.77, "c": 5.455}, "sites": [["Na", "4c", 0.0258, 0.25, 0.5047], ["Ta", "4a", 0, 0, 0], ["O", "4c", -0.0139, 0.25, 0.0693], ["O", "8d", 0.2129, 0.5355, 0.2881]], "relaxed_in": "r²SCAN", "starting_structure": "a measured one from the Crystallography Open Database"}, "values": {"static_permittivity": null, "electronic_permittivity": 4.75, "ionic_permittivity": null, "refractive_index": 2.18, "principal_refractive_indices": [2.171, 2.179, 2.187], "birefringence": 0.015, "reflectance_below_the_gap": 0.138, "electronic_polarisability_Å3_per_formula_unit": 7.76, "static_permittivity_tensor": null, "electronic_permittivity_tensor": [[4.78, 0, 0], [0, 4.75, 0], [0, 0, 4.71]], "born_charges_e": [{"site": "Na", "mean": 1.08, "tensor": [[1.08, 0, -0.06], [0, 1.08, 0], [-0.04, 0, 1.07]]}, {"site": "Ta", "mean": 8.18, "tensor": [[8.24, 0, 0.75], [-0.2, 8.19, 0.93], [-0.75, -0.99, 8.12]]}, {"site": "O1", "mean": -3.08, "tensor": [[-1.53, 0, -0.11], [0, -6.12, 0], [0.11, 0, -1.6]]}, {"site": "O2", "mean": -3.09, "tensor": [[-3.89, 0.03, -2.29], [0.02, -1.57, -0.01], [-2.25, -0.02, -3.79]]}], "infrared_active_frequencies_cm-1": [57, 69, 81, 81, 135, 136, 153, 163, 185, 193, 198, 212, 242, 248, 264, 301, 302, 319, 368, 397, 442, 527, 551, 560, 567], "permittivity_that_each_adds": null, "other_optical_frequencies_cm-1": [56, 57, 113, 118, 142, 147, 160, 169, 174, 174, 195, 199, 212, 226, 250, 306, 317, 326, 340, 356, 432, 448, 454, 463, 508, 545, 618, 620, 639, 879, 915, 948], "highest_polar_longitudinal_frequency_cm-1": 843}, "ground_state": {"method": "r²SCAN", "program": "dft", "energy_above_hull_meV_per_atom": 0, "magnetic_order": "none"}, "notes_on_the_results": {"notes": ["The static permittivity is too unsure to count as a result. It rests on a polar vibration so soft, at 69 cm⁻¹, that a small error in the forces would change it by more than a fifth. As calculated, the static permittivity would be 291 along a, 227 along b and 183 along c, with a mean of 234. The lowest vibration that adds 0.1 or more is at 57 cm⁻¹ (kinetic energy 97% Ta). The polar vibrations' mean frequency, weighted by what each adds and taken over inverse squares, is only roughly 77 cm⁻¹.", "The lowest optical vibration's kinetic energy is 100% Ta, and the highest one's 100% O.", "The structure's symmetry forbids piezoelectricity."], "on_the_method": {"known_error": "In our tests against measurements, in r²SCAN, electronic permittivities under 5, in transition metals' compounds, were typically 10% off (4 crystals)."}}, "run_times": {"this_property": ["r²SCAN DFPT Γ-point phonons, permittivity and Born charges with their ground state (20 atoms, 36 k-points, further k-points of its own for the field's response): 61 s on 16 vCPUs (AMD EPYC).", "r²SCAN DFPT Γ-point phonons with their ground state (20 atoms, 150 k-points): 60 s on 16 vCPUs (AMD EPYC).", "Together these used 32 vCPU-minutes."]}}